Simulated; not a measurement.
{"material": "amorphous SnO₂", "defect": "Sn vacancy", "method": "These results are calculated by density functional theory, in the hybrid HSE06 unless a key names another functional. The film is modelled by 6 periodic cells, with no surface, which were chosen from 8 for a low energy and a wide gap. First the learned potential PET-MAD-S 1.6 quenched them from the melt at about 60 K/ps, with springs to keep hot anions from pairing. r²SCAN then aged each by keeping whichever of over 100 local disturbances lowered it, and r²SCAN+rVV10 relaxed it to zero stress. Plain r²SCAN then relaxed its atoms once more. Each site is a random Sn atom of a cell. The film only relaxes about the defect, and isn't melted or annealed with it. The search can move the defect by a bond or more, and to another place at each charge. Our plane-wave PAW DFT code relaxed each charge at fixed volume and spin, first in r²SCAN (500 eV) from distorted starts and from the neighbouring charges' structures, and then in HSE06 (450 eV) from the best of those, at the k-point (¼, ¼, ¼), with Γ too for the band edges. Spin–orbit coupling and zero-point motion are left out. Charged cells have Kumagai and Oba's correction, and vertical levels that of Gake et al., both in our own code, with the film's dielectric constants from perturbation theory in r²SCAN, at Γ in one to three of its cells.", "known_error": "In our tests, mostly on vacancies, H and main-group guests in oxides and nitrides, a site's thermodynamic level in HSE06 moved by 0.05 eV in VASP at the same structures (root mean square), by 0.2 in a cell four times as large, and by 0.2 with 60% more starts, which moved a mean of six sites by 0.1. Most hardly moved, and a few by 1 eV or more. Those starts moved HSE06's vertical levels by 0.4 eV, and formation energies in both HSE06 and r²SCAN by 0.2, apart from two sites in Si₃N₄. Where we compared them, HSE06's gaps of such cells lay from about 1.5 eV under measured ones (SiO₂ and AlN) to about 1 over (Nb₂O₅), so whether a level near an edge is in a real film's gap isn't settled.", "check_against_measurements": "In HSE06, eleven vertical levels in amorphous oxides were 0.9 eV from measured absorption, photoemission and detrapping energies (root mean square), which misses our bar of 0.6, though an absorption also has the attraction that these leave out. The error in a change was 1.2 eV, against 2.1 for predicting none. HSE06's thermodynamic levels in two silicate glasses failed against redox potentials in melts: under 80% of pairs were in order, and changes were worse than predicting none. A melt compensates each charge and these cells don't, and the errors follow the defect's charge, by about 1 eV for each unit.", "definitions": "A level is the Fermi level at which two relaxed charges are equal in energy, whatever barrier lies between them. A vertical level keeps the atoms of its first charge, and has no attraction between electron and hole. Each method's edges are its own highest filled and lowest empty levels of the same cell with nothing added. They can be tail states, and they and the film's own traps can lie on the miscoordinated atoms that a fast quench leaves. U is the level at which a charge gains an electron less that at which it loses one. It is given only at sites where every carrier is on or beside the defect, so its mean needn't be the difference of the mean levels. A carrier counts as spread if under about half of it lies in a sphere of 15 atoms' volume. So small a cell can't hold a shallow, hydrogen-like state. A state with no unpaired electron is spin-restricted. Each method has its own state of each charge, which is the lowest that it found, except that one with a spread carrier has to be 0.7 eV lower to count, and one with a carrier trapped elsewhere 0.5 eV. Charges that weren't tried can be lower, as the film itself can trap further carriers. A bond is any contact within 0.45 Å of the covalent radii's sum that no third atom bridges at over 80°. Formation energies have the Fermi level at the method's own valence edge, and exchange atoms with grey Sn. They leave out what the glass itself gained, where undoing the defect shows a gain. An atom's spin or share is that in its Voronoi cell.", "charges_tried": ["−2", "−3", "−4"], "site": "6 of 6", "place_angstrom": [10.31, 5.11, 3.42], "bonds_of_the_Sn_that_was_there_in_r2scan": "O at 1.95, O at 1.97, O at 1.98, O at 2.04, O at 2.06 Å", "the_host_cells_atoms_by_number_of_bonds_in_r2scan": {"O": {"2": 8, "3": 61, "4": 1}, "Sn": {"5": 7, "6": 28}}, "structure_before_relaxing_made_from_the_r2scan_host": {"lattice_angstrom": [[11.036, -0.02, -0.331], [-0.02, 10.767, -0.171], [-0.331, -0.171, 11.378]], "positions_angstrom": {"O1": [4.85, 9.28, 6.89], "O2": [3.89, 9.91, 4.09], "O3": [2.71, 6.24, 3.47], "O4": [9.47, 9.41, 8.02], "O5": [6.16, 4.84, 8.57], "O6": [8.44, 7.43, 4.58], "O7": [1.76, 2.31, 2.91], "O8": [10.11, 1.2, 3.82], "O9": [5.57, 9.32, 1.49], "O10": [2.18, 9.19, 8.8], "O11": [1.41, 1.11, 9.73], "O12": [7.77, 2.54, 9.96], "O13": [6.33, 2.31, 7.04], "O14": [0.44, 9.58, 10.88], "O15": [3.7, 8.34, 10.75], "O16": [6.9, 0.8, 0.77], "O17": [3.95, 3.95, 4.07], "O18": [7.13, 0.04, 8.0], "O19": [1.82, 6.3, 9.83], "O20": [2.27, 10.71, 1.93], "O21": [5.94, 9.47, 9.78], "O22": [2.13, 7.87, 5.91], "O23": [10.85, 1.7, 0.72], "O24": [-0.2, 7.07, 3.4], "O25": [8.54, 2.58, 1.86], "O26": [10.04, 9.32, 5.06], "O27": [0.37, 2.41, 6.87], "O28": [5.15, 2.22, 10.38], "O29": [0.41, 4.64, 2.21], "O30": [4.96, 6.5, 1.28], "O31": [3.71, 0.07, 11.08], "O32": [8.27, 8.08, 1.56], "O33": [3.18, 2.52, 0.39], "O34": [0.71, 10.38, 7.2], "O35": [2.19, 5.55, 7.22], "O36": [7.56, 7.76, 10.46], "O37": [3.95, 7.14, 8.32], "O38": [6.51, 0.27, 5.11], "O39": [2.63, 3.28, 8.81], "O40": [7.45, 5.03, 0.3], "O41": [5.82, 8.35, 4.37], "O42": [4.09, 4.14, 6.58], "O43": [0.75, 4.85, 5.16], "O44": [4.21, 1.64, 5.51], "O45": [4.13, 0.46, 8.41], "O46": [6.8, 5.04, 5.98], "O47": [0.28, 3.77, 10.74], "O48": [0.1, 4.55, 8.33], "O49": [8.9, 5.67, 9.53], "O50": [8.75, 3.62, 7.44], "O51": [8.96, 1.18, 6.1], "O52": [8.42, 10.25, 10.65], "O53": [2.62, 5.11, 1.09], "O54": [7.68, 7.57, 7.45], "O55": [9.31, 3.83, 4.5], "O56": [1.39, 0.34, 4.61], "O57": [9.99, 1.33, 8.86], "O58": [6.19, 5.39, 3.31], "O59": [2.34, 7.82, 1.09], "O60": [9.43, 5.92, 6.42], "O61": [4.3, 4.95, 10.26], "O62": [8.78, 5.51, 2.22], "O63": [4.53, 6.48, 5.41], "O64": [-0.05, 7.38, 8.27], "O65": [10.6, 9.62, 1.99], "O66": [6.87, 2.84, 3.99], "O67": [7.91, 10.31, 2.98], "O68": [4.86, 1.07, 2.82], "O69": [10.82, 6.63, 0.1], "O70": [5.52, 3.57, 1.5], "Sn71": [4.28, 5.11, 2.45], "Sn72": [-0.12, 5.76, 9.91], "Sn73": [5.42, 0.49, 6.83], "Sn74": [8.78, 6.56, 0.27], "Sn75": [3.81, 5.01, 8.33], "Sn76": [3.31, 1.68, 9.77], "Sn77": [8.8, 1.57, 0.14], "Sn78": [7.35, 4.09, 2.28], "Sn79": [3.29, 6.45, 11.25], "Sn80": [0.55, 2.72, 8.95], "Sn81": [5.83, 10.04, 3.29], "Sn82": [1.43, 3.25, 1.09], "Sn83": [8.2, 1.77, 7.95], "Sn84": [-0.12, 0.58, 5.96], "Sn85": [6.14, 3.91, 10.3], "Sn86": [9.55, 7.96, 6.49], "Sn87": [3.93, 8.38, 5.34], "Sn88": [5.52, 3.35, 5.45], "Sn89": [7.88, 5.45, 7.72], "Sn90": [11.24, 10.25, 8.74], "Sn91": [9.36, 8.68, 3.19], "Sn92": [6.6, 6.61, 4.8], "Sn93": [8.15, 1.3, 4.24], "Sn94": [7.17, 9.48, 0.36], "Sn95": [10.37, 4.1, 6.19], "Sn96": [4.18, 9.2, 8.94], "Sn97": [2.78, 5.3, 5.3], "Sn98": [0.42, 0.61, 2.7], "Sn99": [1.91, 7.44, 7.88], "Sn100": [3.13, 1.02, 3.88], "Sn101": [5.05, 1.63, 0.93], "Sn102": [2.59, 9.67, 0.28], "Sn103": [7.71, 9.14, 8.89], "Sn104": [1.22, 6.54, 2.03]}}, "gap_in_hse06_ev": 2.37, "gap_in_r2scan_ev": 1.29, "levels": [{"charges": "−2/−3", "above_valence_edge_in_hse06_ev": 2.91, "below_conduction_edge_in_hse06_ev": -0.54, "above_valence_edge_in_r2scan_ev": 1.91, "notes_on_hse06": ["Here it lies above the conduction edge, so charge −3 is at best metastable."]}, {"charges": "−3/−4", "above_valence_edge_in_hse06_ev": 2.02, "below_conduction_edge_in_hse06_ev": 0.35, "above_valence_edge_in_r2scan_ev": 1.32, "notes_on_hse06": ["Here neither charge is the lowest anywhere in the gap."]}, {"charges": "−2/−4", "above_valence_edge_in_hse06_ev": 2.47, "below_conduction_edge_in_hse06_ev": -0.09, "above_valence_edge_in_r2scan_ev": 1.62, "notes_on_hse06": ["Here it lies above the conduction edge, so charge −4 is at best metastable."]}], "vertical_levels": [{"from_charge": "−3", "to_charge": "−2", "above_valence_edge_in_hse06_ev": 0.46, "below_conduction_edge_in_hse06_ev": 1.92}, {"from_charge": "−3", "to_charge": "−4", "above_valence_edge_in_hse06_ev": 3.59, "below_conduction_edge_in_hse06_ev": -1.22, "notes_on_hse06": ["Here it lies within the conduction band."]}, {"from_charge": "−4", "to_charge": "−3", "above_valence_edge_in_hse06_ev": 0.93, "below_conduction_edge_in_hse06_ev": 1.44}], "u_by_charge_in_hse06_ev": {"−3": -0.89}, "states_in_hse06": [{"charge": "−2", "unpaired_electrons": 0, "carriers": "on or beside the defect", "lowest_of_the_charges_tried_at_fermi_levels": "throughout the gap", "formation_energy_in_r2scan_ev": 9.01, "correction_included_in_hse06_ev": 1.04, "new_bonds_between_anions": ["O29–O62 at 1.42 Å"], "unpaired_electrons_tried_in_either_method": [0, 2], "starts": {"HSE06": 2, "r²SCAN": 23}, "largest_force_ev_per_angstrom": 0.009, "relaxed_positions_of_atoms_that_moved_over_0.15_angstrom": {"O3": [2.76, 6.58, 3.82], "O5": [6.18, 4.81, 8.76], "O6": [8.3, 7.63, 4.69], "O15": [3.58, 8.31, 10.87], "O17": [4.22, 4.1, 4.07], "O22": [2.1, 8.07, 6.07], "O24": [-0.31, 7.21, 3.44], "O25": [8.4, 2.36, 2.0], "O27": [0.27, 2.47, 6.78], "O29": [0.11, 4.72, 2.18], "O30": [4.9, 6.54, 1.41], "O35": [2.36, 5.62, 7.29], "O36": [7.71, 7.81, 10.44], "O37": [4.0, 7.2, 8.45], "O40": [7.59, 5.18, 0.5], "O41": [5.64, 8.17, 4.15], "O43": [1.06, 4.7, 5.07], "O53": [2.58, 5.06, 1.48], "O55": [9.32, 3.91, 4.37], "O58": [6.68, 5.38, 3.23], "O59": [2.2, 7.77, 1.25], "O61": [4.29, 5.03, 10.42], "O62": [9.77, 4.89, 1.52], "O63": [4.63, 6.48, 5.63], "O65": [10.41, 9.84, 1.94], "O69": [10.92, 6.73, -0.07], "O70": [5.7, 3.52, 1.3], "Sn71": [4.75, 4.91, 2.36], "Sn74": [8.97, 6.57, 0.14], "Sn75": [3.94, 5.05, 8.43], "Sn78": [8.23, 4.13, 2.8], "Sn79": [3.14, 6.44, 11.44], "Sn85": [6.14, 3.97, 10.62], "Sn87": [3.83, 8.29, 5.24], "Sn93": [8.09, 1.17, 4.28], "Sn95": [10.52, 4.28, 5.87], "Sn97": [2.91, 5.25, 5.37], "Sn104": [1.22, 6.53, 2.49]}}, {"charge": "−3", "unpaired_electrons": 1, "carriers": "on or beside the defect", "formation_energy_in_r2scan_ev": 10.92, "correction_included_in_hse06_ev": 1.91, "atoms_with_most_spin": [{"atom": "O62", "spin": 0.51, "from_where_the_vacancy_was_made_angstrom": 1.7, "bonds": "Sn at 2.00, Sn at 2.12 Å"}, {"atom": "O29", "spin": 0.44, "from_where_the_vacancy_was_made_angstrom": 1.9, "bonds": "Sn at 2.01, Sn at 2.06 Å"}], "unpaired_electrons_tried_in_either_method": [1], "starts": {"HSE06": 3, "r²SCAN": 12}, "largest_force_ev_per_angstrom": 0.026, "relaxed_positions_of_atoms_that_moved_over_0.15_angstrom": {"O6": [8.37, 7.58, 4.63], "O17": [4.17, 4.0, 4.05], "O24": [-0.02, 7.51, 3.51], "O35": [2.35, 5.6, 7.25], "O36": [7.74, 7.84, 10.47], "O40": [7.55, 5.16, 0.35], "O41": [5.75, 8.26, 4.26], "O43": [0.97, 4.74, 5.1], "O48": [0.11, 4.6, 8.18], "O53": [2.71, 5.0, 1.23], "O58": [6.58, 5.37, 3.23], "O59": [2.2, 7.73, 1.19], "O62": [9.41, 5.55, 2.02], "O65": [10.31, 9.94, 1.86], "O69": [10.89, 6.65, -0.03], "O70": [5.59, 3.57, 1.29], "Sn71": [4.56, 4.97, 2.36], "Sn78": [8.19, 4.19, 2.84], "Sn79": [3.14, 6.42, 11.38], "Sn80": [0.57, 2.78, 8.8], "Sn85": [6.06, 3.98, 10.59], "Sn95": [10.46, 4.24, 5.89], "Sn104": [1.13, 6.47, 2.37]}}, {"charge": "−4", "unpaired_electrons": 0, "formation_energy_in_r2scan_ev": 12.25, "correction_included_in_hse06_ev": 2.94, "unpaired_electrons_tried_in_either_method": [0], "starts": {"HSE06": 2, "r²SCAN": 9}, "largest_force_ev_per_angstrom": 0.018, "relaxed_positions_of_atoms_that_moved_over_0.15_angstrom": {"O6": [8.33, 7.63, 4.65], "O15": [3.58, 8.27, 10.83], "O17": [4.12, 3.98, 4.04], "O24": [0.01, 7.57, 3.5], "O35": [2.34, 5.58, 7.24], "O40": [7.62, 5.06, 0.34], "O43": [0.92, 4.76, 5.09], "O47": [0.36, 3.77, 10.61], "O48": [0.08, 4.6, 8.18], "O53": [2.82, 4.94, 1.16], "O55": [9.14, 3.69, 4.44], "O58": [6.49, 5.34, 3.26], "O59": [2.16, 7.66, 1.17], "O62": [9.14, 5.87, 2.24], "O64": [-0.03, 7.38, 8.11], "O65": [10.3, 9.94, 1.86], "O70": [5.57, 3.57, 1.26], "Sn71": [4.55, 4.98, 2.36], "Sn78": [8.2, 4.28, 2.78], "Sn79": [3.14, 6.38, 11.38], "Sn80": [0.57, 2.79, 8.78], "Sn85": [6.05, 3.96, 10.58], "Sn95": [10.42, 4.22, 5.88], "Sn102": [2.5, 9.55, 0.35], "Sn104": [1.04, 6.4, 2.36]}}]}